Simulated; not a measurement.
{"formula": "VNi2", "space_group": "Immm", "property": "orbital make-up of the electronic states", "method": {"name": "r²SCAN, with Löwdin's projections of the states", "program": "our DFT code", "known_error": "In our tests on 61 crystals, our DFT code and VASP agreed within 0.05 eV on a centre and 1 point on a share nine times in ten, but another choice of orbitals often changes a share by 10 to 60% of itself, and typically moves a centre by 0.1 eV, or by 0.3 for an early metal's d and 0.7 for a metal's p."}, "notes": ["Our DFT code projects the states on free atoms' orbitals, made orthogonal by Löwdin's method, and our own script averages over energy, so counts and shares are approximate.", "A shell's centre is the mean energy of the middle 80% of its filled states, over all its element's atoms, and its marks are the means around their 10% and 90% points. Its count includes its share of the bonds, so a formally empty shell has one too.", "Energies are from the Fermi level, and states are counted down to −12 eV, or −17 for V 3d. A shell may have gaps between its marks, so its centre is a mean and needn't be a level. Weight in a distant band can pull a mark far out, and the centre too.", "Densities of states are of both spins, and are converged to about 5%, except beside narrow peaks and in dips. Those at the Fermi level are averaged over about 0.1 eV, so beside a steep edge they take in its tail.", "The rest of the states lies in shells that aren't named, such as most elements' outer s, or in no orbital, as between the atoms. Most metals' empty p shells aren't projected on, so their neighbours' counts and shares take in part of that weight."], "structure": {"cell": {"a": 2.501, "b": 3.534, "c": 7.535}, "sites": [["V", "2a", 0, 0, 0], ["Ni", "4i", 0, 0, 0.3318]], "relaxed_in": "r²SCAN", "starting_structure": "a measured one from the Crystallography Open Database"}, "values": {"filled_shells": {"V 3d": {"electrons_per_atom": 4.0, "centre_eV": -2.21, "lower_mark_eV": -4.4, "upper_mark_eV": -0.4}, "Ni 3d": {"electrons_per_atom": 8.8, "centre_eV": -2.24, "lower_mark_eV": -3.9, "upper_mark_eV": -0.8}}, "states_at_the_fermi_level_per_eV_per_atom": 0.82, "mean_states_per_eV_per_atom_in_ranges_from_the_fermi_level": {"−1.5 to 0 eV": 1.58, "−0.3 to 0 eV": 0.9, "0 to 0.3 eV": 0.72, "0 to 1.5 eV": 0.94}, "shares_at_the_fermi_level_percent": {"Ni 3d": 48, "V 3d": 43, "the rest": 9}, "states_at_the_fermi_level_per_eV_per_atom_of_its_element": {"V 3d": 1.06, "Ni 3d": 0.59}}, "ground_state": {"method": "r²SCAN", "program": "our DFT code", "energy_above_hull_meV_per_atom": 0, "magnetic_order": "none"}, "notes_on_the_results": {"notes": ["Within 1.5 eV of the Fermi level the density of states, per eV and atom and averaged over about 0.1 eV, is highest (2.73) at −0.95 eV. Within 1.5 eV of the Fermi level it is lowest (0.54) at +0.95 eV."]}, "run_times": {"this_property": ["Our DFT code, r²SCAN single point with density of states (3 atoms, 15×15×15 k-mesh, 27×27×27 k-mesh for the density of states): 19 s on 16 vCPUs (AMD EPYC)."]}}